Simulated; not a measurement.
{"formula": "MnGa2WO8", "space_group": "Cmmm", "property": "dielectric response", "method": {"name": "r²SCAN+U (U = 1.7 eV on Mn and 3 eV on W) finite displacements for the vibrations and the Born charges, by forces and Berry phases, and HSE06 perturbation theory for the electronic permittivity, at 0 K, in its magnetic order and averaged over that order's domains", "program": "dft", "known_error": "In our tests of this method on magnetic insulators in which HSE06 gave a value, most of them with a U, the electronic permittivity was typically 5% from the measured one (12 crystals, whose mean errors reached 10%), and the static one typically 7% (15, many measured at room temperature, whose mean errors reached 21%)."}, "notes": ["Perturbation theory here doesn't take r²SCAN with spin, so the electronic permittivity is HSE06's, on the same structure.", "The indices and the reflectance, at normal incidence, hold well below the gap and above the vibrations, and the polarisability is by Clausius and Mossotti's relation. A single permittivity is a mean over directions, and the single index and the reflectance follow from the mean electronic permittivity. The principal indices are listed lowest first, and the birefringence is their spread.", "Tensors have x along a and y in the plane of a and b, and a Born tensor is that of the atom at its site's listed position, with a row for each direction of the field. An element's sites are numbered in the structure's order.", "The listed frequencies are harmonic, at Γ and transverse, with each degenerate set given once. Stability away from Γ wasn't calculated.", "The values leave out spin–orbit coupling.", "The remaining notes are on the crystal's structure and ground state.", "In our tests on oxides, the gap in r²SCAN with a U missed measured ones by 0.5 eV on average, and was about as often too wide as too narrow.", "r²SCAN+U can choose the wrong magnetic order, or give one to a crystal that really has none."], "caution": "Some of these results are doubtful; see the notes after them.", "structure": {"cell": {"a": 6.316, "b": 6.622, "c": 5.853}, "sites": [["Mn", "2a", 0, 0, 0], ["Ga", "4l", 0, 0.5, 0.242], ["W", "2d", 0, 0, 0.5], ["O", "4g", 0.297, 0, 0], ["O", "4h", 0.3037, 0, 0.5], ["O", "8n", 0, 0.1884, 0.2526]], "relaxed_in": "r²SCAN+U (U = 1.7 eV on Mn and 3 eV on W)", "starting_structure": "a calculated one from the Alexandria database"}, "values": {"static_permittivity": 49.7, "electronic_permittivity": 5.43, "ionic_permittivity": 44.3, "refractive_index": 2.33, "principal_refractive_indices": [2.036, 2.403, 2.521], "birefringence": 0.485, "reflectance_below_the_gap": 0.159, "electronic_polarisability_Å3_per_formula_unit": 17.4, "static_permittivity_tensor": [[25.7, 0, 0], [0, 77.5, 0], [0, 0, 45.9]], "electronic_permittivity_tensor": [[5.78, 0, 0], [0, 4.15, 0], [0, 0, 6.36]], "born_charges_e": [{"site": "Mn", "mean": 4.35, "tensor": [[5.17, 0, 0], [0, 1.71, 0], [0, 0, 6.17]]}, {"site": "Ga", "mean": 4.04, "tensor": [[4.54, 0, 0], [0, 4.25, 0], [0, 0, 3.33]]}, {"site": "W", "mean": 8.05, "tensor": [[8.01, 0, 0], [0, 5.07, 0], [0, 0, 11.07]]}, {"site": "O1", "mean": -2.43, "tensor": [[-4.29, 0, 0], [0, -1.11, 0], [0, 0, -1.88]]}, {"site": "O2", "mean": -2.68, "tensor": [[-4.66, 0, 0], [0, -1.3, 0], [0, 0, -2.09]]}, {"site": "O3", "mean": -2.56, "tensor": [[-1.09, 0, 0], [0, -2.62, 0.4], [0, 0.43, -3.99]]}], "infrared_active_frequencies_cm-1": [69, 139, 182, 223, 262, 296, 300, 329, 391, 402, 421, 490, 514, 552, 574, 597, 692], "permittivity_that_each_adds": [21.1, 6.54, 2.6, 0.79, 3.58, 0.0, 5.31, 0.36, 0.84, 0.43, 0.04, 0.19, 0.16, 1.65, 0.25, 0.41, 0.08], "other_optical_frequencies_cm-1": [132, 139, 181, 304, 334, 336, 347, 437, 448, 456, 571, 582, 632, 714, 742, 874], "highest_polar_longitudinal_frequency_cm-1": 840}, "ground_state": {"method": "r²SCAN+U", "program": "dft", "energy_above_hull_meV_per_atom": 41, "magnetic_order": "antiferromagnetic"}, "notes_on_the_results": {"notes": ["Of the 44.3 that the ions add to the mean permittivity, 21.1 comes from the vibration at 69 cm⁻¹ (kinetic energy 41% Mn, 29% W and 24% O), 6.54 from that at 139 cm⁻¹ (41% W, 38% Ga and 13% O) and 5.31 from that at 300 cm⁻¹ (74% O and 20% Ga). The polar vibrations' mean frequency, weighted by what each adds and taken over inverse squares, is 95 cm⁻¹.", "The lowest optical vibration's kinetic energy is 41% Mn, 29% W and 24% O, and the highest one's 100% O.", "Where the gap without exact exchange is narrow or closed, as it is here, HSE06's electronic permittivity can be far off.", "The structure's symmetry forbids piezoelectricity.", "For comparison, the crystal was relaxed again and calculated wholly in PBEsol, with a U of 3.9 eV on Mn and 6.2 eV on W. Its volume there is 0.4% larger. Its gap on the k-mesh is then 1.12 eV. That gives a mean electronic permittivity of 6.47 and a static one of 36.6, with the lowest vibration at 94 cm⁻¹. That relaxation, and any run in PBEsol with phonons or Berry phases, count in this record's times, but not in its values."]}, "run_times": {"this_property": ["r²SCAN+U finite-difference Γ-point phonons with their ground state, 2 runs (24 atoms, spin-polarised): 12 min (120 k-points) and 74 min (384 k-points) on 16 vCPUs.", "r²SCAN+U single point with Berry-phase polarisation, 22 runs (24 atoms, 200 k-points, spin-polarised): 20 s to 2.3 min each on 16 vCPUs, summing to 23 min.", "HSE06 single point (24 atoms, 32 k-points, spin-polarised): 31 s on 16 vCPUs (AMD EPYC).", "HSE06 DFPT permittivity and Born charges with their ground state (24 atoms, 32 k-points, spin-polarised): 33 min on 32 vCPUs (Intel Xeon).", "PBEsol+U single point (24 atoms, 45 k-points, spin-polarised): 18 s on 4 vCPUs (AMD EPYC).", "PBEsol+U single point (24 atoms, 144 k-points, spin-polarised): 14 s on 16 vCPUs (AMD EPYC).", "PBEsol+U relaxation (24 atoms, 45 k-points, spin-polarised, 6 steps): 13 s on 16 vCPUs (AMD EPYC).", "PBEsol+U single point with band energies, 2 runs (24 atoms, 144 k-points, spin-polarised): 16 s (bands at 5 k-points) and 25 s (bands at 95 k-points) on 16 vCPUs (AMD EPYC).", "PBEsol+U DFPT Γ-point phonons, permittivity and Born charges with their ground state (24 atoms, 120 k-points, further k-points of its own for the field's response, spin-polarised): 5.0 min on 16 vCPUs (AMD EPYC).", "Together these used 49 vCPU-hours."]}}